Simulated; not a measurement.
{"material": "amorphous SiO₂/largely crystalline HfO₂ with an oxide layer of 50% Be and 50% P", "family": "dipole layers between amorphous silica and largely crystalline hafnia", "design": {"dopant": "Be", "codopant": "P", "share": 50}, "added_cations_1e14_per_cm2": {"Be": 3.63, "P": 3.63}, "method": "Learned potentials made this structure. NEP89 quenched the two films, and PET-MAD relaxed them, and then, with every mass set to 25 u, melted the middle of the stack at 5000 K, held it at 3200 K for 4.5 ps, cooled it to 1400 K in 9 ps and then to 100 K, and relaxed it. r²SCAN at 500 eV (PAW, Γ point, dipole correction) then relaxed it for up to 12 steps, towards 0.12 eV/Å. Atoms tagged 0 stayed where the potentials put them, and those tagged 2 moved as one body. The undoped stacks' and crystalline oxides' values were calculated beforehand in the DFT code, with the same PAW files. A threshold shift is the vacuum step of a blank, which is the same stack with a layer of HfO₂, less this stack's. In trials with P alone, no chain of bonds joined the silica to the hafnia in 3 of 16 cells. The shift of such a cell is that of two separate faces with the oxide between them, and not of a bonded gate stack.", "check_against_measurements": "This method missed its check: for six elements, differences between mean shifts were 0.32 V off, where 0.25 was allowed and predicting no change gives 0.44. That supports a large change's direction, and not its size. The other quantities are unchecked. No measured shift was compared for Be. No measured shift was compared for P.", "limits": "There is no silicon channel, gate metal or fixed charge, and the layer was put at the interface by hand. The potentials have no explicit long-range electrostatics. PET-MAD's energies favour large dipoles more than r²SCAN's do, so it probably exaggerates differences between layers. The slab's free faces can set its gap. The melt's height is fixed by an assumed volume for each oxide, which the added thickness mostly repeats.", "note": "This is one small glass. Its step scatters from glass to glass by 0.6 to 1.2 V, depending on the layer, so only the mean of many is a prediction. A state's shares are as the DFT code divides it among the atoms, and another division would give other shares.", "zero_of_the_shifts": "The blank only adds HfO₂ to HfO₂, which should shift nothing, yet its vacuum step lies 0.26 ± 0.05 V from that of the stack with no layer, for an unknown cause. So the zero of these shifts is unsure by about that much, and those from the blank were mostly more negative than the measured ones. This layer's mean shift is negative from the blank and positive from the stack with no layer, so the calculation doesn't show which way it moves a threshold.", "threshold_shift_of_all_cells_V": {"mean": -0.254, "standard_error": 0.106, "cells": 126, "mean_from_the_stack_with_no_layer": 0.026}, "r2SCAN": {"vacuum_step_hafnia_less_silica_eV": -2.059, "slab_gap_eV": 4.11, "highest_filled_state_shares": {"O": 0.95, "Si": 0.04, "Hf": 0.0, "Be": 0.01, "P": 0.0}, "lowest_empty_state_shares": {"O": 0.38, "Si": 0.0, "Hf": 0.62, "Be": 0.0, "P": 0.0}, "threshold_shift_V": 0.539, "largest_force_left_eV_per_angstrom": 0.087, "dopants": {"Be": {"effective_coordination_number": 2.96, "oxygen_bond_angstrom": 1.527, "share_of_its_oxygens_on_Si": 0.2, "share_of_its_oxygens_on_Hf": 0.3}, "P": {"effective_coordination_number": 3.97, "oxygen_bond_angstrom": 1.532, "share_of_its_oxygens_on_Si": 0.06, "share_of_its_oxygens_on_Hf": 0.69}}, "Si_O_Si_bridges": 46, "oxygens_on_one_Si": 4, "O_O_bonds": 0}, "structure_from_the_learned_potentials": {"cell_angstrom": [10.5, 10.5, 29.0], "elements": "O Si O Si O O O Si O O Si Si O O Si Si O Si O Si O O O O O O Si O O Si Si O Si O O O O O O O O O Si O Si Si Si Si O O O O O O O O Si Si O O O O Si Si O O Si O O O O Si O O Hf O Hf O O O O O O O Hf Hf O Hf O O O O O O O O O O O Hf O Hf O O O Hf Hf O Hf O Hf O O O O Hf O O O O O Hf Hf Hf O Hf O Hf O O O O O Hf Hf O Hf Hf Hf O Hf O Hf O O O O Be O O Be O O O P O O Be O O Be P O P P O", "tags": "1001101011100111000101100011100111001000000110010111100010001011001111101211211111111112221221112222222121112221222121212221111122212112222111221111111111111111111111", "positions_angstrom": [[6.091, 1.519, 12.29], [8.084, 5.656, 6.601], [2.458, 1.23, 7.797], [1.87, 2.252, 11.155], [4.189, 6.211, 9.928], [4.621, 7.228, 5.506], [2.296, 3.145, 9.859], [8.967, 0.831, 7.185], [4.256, 7.379, 12.258], [6.081, 8.333, 10.632], [3.929, 3.823, 12.344], [7.81, 8.662, 6.802], [7.625, 8.585, 8.436], [9.642, 4.244, 9.991], [3.316, 6.494, 11.256], [6.72, 9.337, 9.563], [8.011, 5.58, 8.229], [2.859, 3.557, 5.768], [8.404, 7.239, 6.274], [8.33, 6.161, 12.23], [5.014, 1.647, 7.244], [9.551, 6.812, 13.028], [0.857, 2.942, 12.177], [6.356, 9.006, 6.17], [0.539, 3.223, 7.966], [4.599, 8.04, 7.969], [6.044, 2.577, 11.028], [8.498, 4.484, 12.313], [6.889, 6.862, 12.668], [5.016, 5.669, 5.92], [3.93, 6.607, 8.396], [7.525, 10.492, 10.412], [1.251, 7.378, 9.251], [2.958, 5.086, 12.002], [9.648, 1.973, 6.237], [4.716, 5.544, 7.498], [1.374, 0.869, 10.399], [10.43, 6.488, 8.953], [6.643, 5.344, 5.836], [5.637, 10.237, 8.759], [2.336, 6.854, 8.153], [2.965, 3.714, 7.379], [6.07, 1.26, 8.391], [7.407, 3.137, 10.41], [5.786, 7.975, 12.188], [10.417, 3.417, 6.447], [4.815, 8.59, 6.44], [8.676, 0.337, 11.517], [9.85, 0.458, 8.48], [8.405, 6.48, 10.636], [8.08, 0.045, 13.018], [3.284, 2.353, 12.028], [1.913, 7.164, 10.753], [3.967, 4.629, 5.173], [7.546, 1.38, 7.744], [0.984, 8.976, 9.045], [6.475, 0.328, 13.371], [3.644, 0.997, 6.655], [3.87, 9.921, 6.225], [9.304, 4.615, 6.216], [5.291, 3.915, 11.524], [1.226, 3.705, 5.464], [9.112, 5.688, 9.424], [8.818, 3.42, 11.114], [8.76, 9.914, 6.398], [3.258, 1.998, 5.408], [0.307, 10.326, 9.678], [5.787, 9.366, 13.066], [5.417, 2.021, 9.667], [0.18, 4.607, 14.107], [9.183, 1.882, 11.519], [2.073, 2.758, 8.332], [1.72, 3.697, 17.894], [3.073, 9.069, 22.005], [10.102, 1.456, 19.662], [8.261, 7.749, 20.122], [1.321, 7.954, 22.291], [1.174, 7.894, 20.207], [2.878, 8.159, 18.235], [3.97, 10.233, 16.621], [1.417, 9.081, 16.248], [6.983, 4.859, 19.447], [5.807, 10.457, 18.429], [6.192, 5.939, 15.497], [4.73, 8.787, 17.918], [2.85, 6.664, 19.717], [8.728, 10.457, 19.743], [10.072, 0.041, 23.393], [8.32, 4.139, 23.82], [4.819, 4.138, 23.827], [3.907, 5.064, 19.147], [8.323, 1.333, 23.768], [1.323, 9.393, 23.817], [8.199, 4.856, 14.7], [1.326, 6.159, 17.897], [0.733, 10.434, 18.858], [10.071, 9.069, 22.004], [8.32, 9.391, 23.819], [4.821, 6.582, 23.77], [3.073, 5.289, 23.396], [10.068, 1.292, 21.809], [3.073, 0.038, 23.396], [1.318, 6.583, 23.762], [8.298, 2.537, 20.026], [1.317, 1.334, 23.766], [2.071, 0.205, 17.351], [9.956, 8.779, 19.532], [9.44, 1.973, 17.639], [6.571, 0.039, 23.396], [3.074, 3.819, 22.005], [8.32, 2.703, 22.294], [4.244, 7.671, 16.171], [6.567, 3.82, 22.006], [3.073, 1.292, 21.814], [4.822, 9.39, 23.823], [3.131, 3.173, 19.412], [6.566, 6.543, 21.814], [0.66, 7.048, 15.092], [6.569, 9.07, 22.004], [1.33, 2.407, 20.178], [10.071, 6.541, 21.809], [8.32, 7.954, 22.293], [6.57, 5.288, 23.398], [2.292, 7.141, 16.34], [6.144, 7.364, 17.766], [9.908, 8.536, 15.852], [8.314, 7.298, 15.491], [5.192, 1.368, 16.652], [1.324, 4.141, 23.819], [3.072, 6.542, 21.812], [4.825, 1.333, 23.772], [4.981, 2.435, 20.145], [8.322, 6.58, 23.763], [8.07, 3.8, 18.278], [6.624, 6.719, 19.674], [10.072, 3.817, 22.004], [4.821, 7.952, 22.295], [1.323, 2.703, 22.292], [10.072, 5.289, 23.393], [9.71, 8.197, 17.705], [6.593, 1.294, 19.69], [9.37, 0.062, 15.902], [4.82, 2.702, 22.296], [6.57, 1.294, 21.812], [9.901, 9.915, 10.989], [9.96, 4.508, 18.664], [3.378, 1.618, 18.12], [5.473, 6.834, 16.413], [6.639, 2.349, 17.841], [9.383, 2.504, 15.203], [1.115, 3.557, 13.54], [4.395, 4.086, 13.898], [6.094, 0.817, 14.906], [0.921, 1.397, 16.257], [9.88, 1.486, 16.202], [1.512, 5.015, 19.999], [2.239, 3.151, 14.56], [9.392, 3.934, 14.507], [4.798, 7.739, 20.015], [4.252, 3.054, 16.088], [0.012, 6.127, 13.97], [3.424, 3.913, 15.111], [3.052, 5.28, 15.695], [0.937, 4.803, 18.579], [7.705, 5.892, 15.662], [8.075, 5.377, 17.063]]}, "structure_after_r2SCAN": {"cell_angstrom": [10.5, 10.5, 29.0], "elements": "O Si O Si O O O Si O O Si Si O O Si Si O Si O Si O O O O O O Si O O Si Si O Si O O O O O O O O O Si O Si Si Si Si O O O O O O O O Si Si O O O O Si Si O O Si O O O O Si O O Hf O Hf O O O O O O O Hf Hf O Hf O O O O O O O O O O O Hf O Hf O O O Hf Hf O Hf O Hf O O O O Hf O O O O O Hf Hf Hf O Hf O Hf O O O O O Hf Hf O Hf Hf Hf O Hf O Hf O O O O Be O O Be O O O P O O Be O O Be P O P P O", "tags": "1001101011100111000101100011100111001000000110010111100010001011001111101211211111111112221221112222222121112221222121212221111122212112222111221111111111111111111111", "positions_angstrom": [[6.033, 1.471, 12.302], [8.084, 5.656, 6.601], [2.458, 1.23, 7.797], [1.852, 2.193, 11.103], [4.154, 6.148, 9.92], [4.621, 7.228, 5.506], [2.283, 3.144, 9.857], [8.967, 0.831, 7.185], [4.188, 7.339, 12.218], [6.027, 8.29, 10.572], [3.844, 3.719, 12.367], [7.81, 8.662, 6.802], [7.625, 8.585, 8.436], [9.56, 4.25, 10.01], [3.268, 6.417, 11.242], [6.702, 9.321, 9.55], [8.011, 5.58, 8.229], [2.859, 3.557, 5.768], [8.404, 7.239, 6.274], [8.23, 6.165, 12.201], [5.014, 1.647, 7.244], [9.41, 6.634, 13.195], [0.804, 2.84, 12.101], [6.356, 9.006, 6.17], [0.539, 3.223, 7.966], [4.599, 8.04, 7.969], [5.968, 2.528, 11.034], [8.269, 4.521, 12.222], [6.812, 6.871, 12.635], [5.016, 5.669, 5.92], [3.93, 6.607, 8.396], [7.496, 10.461, 10.425], [1.247, 7.375, 9.241], [2.936, 5.028, 12.036], [9.648, 1.973, 6.237], [4.716, 5.544, 7.498], [1.39, 0.823, 10.342], [10.43, 6.488, 8.953], [6.643, 5.344, 5.836], [5.637, 10.237, 8.759], [2.336, 6.854, 8.153], [2.965, 3.714, 7.379], [6.07, 1.26, 8.391], [7.308, 3.088, 10.35], [5.699, 7.947, 12.118], [10.417, 3.417, 6.447], [4.815, 8.59, 6.44], [8.622, 0.338, 11.536], [9.85, 0.458, 8.48], [8.462, 6.573, 10.647], [8.003, -0.014, 13.02], [3.243, 2.25, 11.985], [1.876, 7.109, 10.746], [3.967, 4.629, 5.173], [7.546, 1.38, 7.744], [0.984, 8.976, 9.045], [6.39, 0.249, 13.344], [3.644, 0.997, 6.655], [3.87, 9.921, 6.225], [9.304, 4.615, 6.216], [5.243, 3.852, 11.617], [1.226, 3.705, 5.464], [9.102, 5.715, 9.43], [8.681, 3.429, 11.093], [8.76, 9.914, 6.398], [3.258, 1.998, 5.408], [0.286, 10.313, 9.67], [5.685, 9.321, 12.99], [5.339, 1.973, 9.675], [-0.209, 4.107, 14.119], [9.042, 1.912, 11.594], [2.073, 2.758, 8.332], [1.431, 3.167, 17.858], [2.701, 8.428, 22.006], [9.772, 0.765, 19.678], [7.884, 7.097, 20.109], [0.949, 7.314, 22.291], [0.818, 7.265, 20.207], [2.564, 7.795, 18.25], [3.749, 9.701, 16.601], [1.1, 8.525, 16.184], [6.775, 4.227, 19.532], [5.532, 9.876, 18.451], [5.857, 5.464, 15.341], [4.484, 8.231, 17.929], [2.524, 6.122, 19.716], [8.393, 9.788, 19.748], [9.7, -0.6, 23.394], [7.948, 3.498, 23.82], [4.447, 3.498, 23.827], [3.607, 4.51, 19.218], [7.951, 0.692, 23.769], [0.952, 8.752, 23.818], [7.785, 4.083, 14.68], [1.14, 5.656, 17.946], [0.408, 9.767, 18.909], [9.699, 8.428, 22.004], [7.948, 8.75, 23.82], [4.449, 5.941, 23.77], [2.701, 4.648, 23.396], [9.696, 0.651, 21.809], [2.701, -0.603, 23.396], [0.946, 5.942, 23.763], [7.983, 1.897, 20.041], [0.945, 0.694, 23.766], [1.83, -0.501, 17.446], [9.585, 8.115, 19.494], [9.141, 1.346, 17.686], [6.2, -0.602, 23.396], [2.702, 3.178, 22.005], [7.948, 2.062, 22.294], [3.975, 7.152, 16.199], [6.195, 3.179, 22.006], [2.701, 0.651, 21.814], [4.45, 8.749, 23.823], [2.767, 2.599, 19.419], [6.194, 5.902, 21.814], [0.421, 6.4, 15.191], [6.197, 8.43, 22.004], [0.964, 1.81, 20.166], [9.699, 5.9, 21.81], [7.948, 7.313, 22.294], [6.198, 4.647, 23.398], [2.021, 6.652, 16.364], [5.843, 6.734, 17.772], [9.618, 7.905, 15.77], [8.107, 6.516, 15.512], [4.912, 0.869, 16.624], [0.952, 3.5, 23.82], [2.7, 5.901, 21.812], [4.453, 0.692, 23.772], [4.609, 1.84, 20.16], [7.951, 5.939, 23.764], [7.796, 3.186, 18.296], [6.261, 6.052, 19.677], [9.7, 3.176, 22.005], [4.449, 7.311, 22.295], [0.951, 2.062, 22.292], [9.7, 4.648, 23.393], [9.417, 7.6, 17.643], [6.239, 0.731, 19.696], [9.1, -0.542, 15.916], [4.448, 2.061, 22.296], [6.198, 0.653, 21.812], [9.887, 9.964, 11.009], [9.66, 4.076, 18.477], [3.031, 1.032, 18.154], [5.205, 6.298, 16.374], [6.309, 1.79, 17.872], [9.216, 1.911, 15.272], [0.861, 3.188, 13.552], [4.137, 3.754, 13.974], [5.936, 0.591, 14.901], [0.675, 0.747, 16.393], [9.648, 0.856, 16.261], [1.169, 4.423, 19.984], [1.957, 2.732, 14.563], [9.109, 3.33, 14.631], [4.447, 7.146, 20.017], [3.945, 2.537, 16.085], [-0.281, 5.635, 14.027], [3.147, 3.456, 15.141], [2.788, 4.781, 15.802], [0.653, 4.275, 18.538], [7.33, 5.193, 15.589], [7.491, 4.628, 17.011]]}, "run_times": ["melt and quench of 2 cells with the learned potential PET-MAD, 64 runs (166 atoms): 2,256 to 5,092 s each on 4 vCPUs (AMD EPYC, Intel Xeon).", "r²SCAN relaxation, 126 runs (166 atoms): 120 to 810 s each on 16 vCPUs (AMD EPYC, Intel Xeon).", "HSE06 single point, 4 runs (166 atoms): 592 to 668 s each on 16 vCPUs (AMD EPYC, Intel Xeon)."]}